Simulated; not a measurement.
{"formula": "LiSbAt4", "space_group": "C2/m", "property": "effective masses", "method": {"name": "r²SCAN+rVV10 without spin–orbit coupling or phonons, as the bare bands' conductivity masses, averaged over each edge's carriers at 300 K", "program": "The DFT code and BoltzTraP2 26.3.1", "known_error": "In our tests on two lead chalcogenides, of whose gaps spin–orbit coupling takes much, masses without it were about four times the measured ones or more."}, "notes": ["The layers lie in the bc plane.", "A carrier's mass is the harmonic mean over directions.", "The distance to the next band is the least at one k-point, among the states within 0.1 eV of the edge.", "Coordinates of k are in the reciprocal axes of the conventional cell.", "The remaining notes are on the crystal's structure and ground state.", "Nearly all the compounds of At from which the hull is built are copies of like elements' compounds, so a missing competing phase is likelier than usual.", "Spin–orbit coupling, left out unless a result names it, is strong in At. In our r²SCAN tests it raised four astatides' formation energies by 0.2 eV per At atom, lowered KAtF₄'s by as much, and narrowed the astatides' gaps by up to 0.9 eV.", "The ground state's two gaps alone don't show whether spin–orbit coupling has inverted the bands.", "Without spin–orbit coupling, a narrow gap in r²SCAN+rVV10 of a compound of Sb, Te, Hg or Tl can be too wide as well as too narrow.", "With spin–orbit coupling a gap in r²SCAN+rVV10 is usually too narrow, unless the bands are inverted, so it needn't be nearer the real one than the gap without."], "caution": "Some of these results are doubtful; see the notes after them.", "values": {"electron_mass_mₑ": 0.22, "electron_masses_by_direction_mₑ": {"along b": 0.12, "at 6° from a": 0.25, "at 6° from the normal to the ab plane": 0.56}, "electron_mass_within_layers_mₑ": 0.19, "electron_density_of_states_mass_mₑ": 0.24, "effective_density_of_conduction_states_at_300_K_per_cm3": 3e+18, "conduction_bottom_at": "zone-boundary point k = (1, 0, 0)", "distance_to_the_next_conduction_band_eV": 0.64, "hole_mass_mₑ": 0.75, "hole_masses_by_direction_mₑ": {"along b": 0.62, "at 5° from [10−1]": 0.63, "at 24° from the normal to the ab plane": 1.3}, "hole_mass_within_layers_mₑ": 0.69, "hole_density_of_states_mass_mₑ": 1.4, "effective_density_of_valence_states_at_300_K_per_cm3": 4.2e+19, "valence_top_at": "near k = (1, 0.08, −0.5)", "distance_to_the_next_valence_band_eV": 0.1}, "structure": {"cell": {"a": 15.933, "b": 4.352, "c": 7.572, "beta": 117.76}, "sites": [["Li", "2a", 0, 0, 0], ["Sb", "2d", 0, 0.5, 0.5], ["At", "4i", 0.1337, 0, 0.464], ["At", "4i", 0.3763, 0, 0.0416]], "relaxed_in": "r²SCAN+rVV10", "starting_structure": "a guess, made by putting other elements into another crystal's structure, with its cell estimated from like compounds, by learned potentials and a fit to DFT's volumes"}, "ground_state": {"method": "r²SCAN+rVV10", "program": "dft", "energy_above_hull_meV_per_atom": 7, "magnetic_order": "none"}, "notes_on_the_results": {"notes": ["Spin–orbit coupling, which is left out, takes much of HSE06's gap, so the real masses may be far from these, and even several times lighter.", "Spin–orbit coupling may invert these bands, which would make these masses false.", "With spin–orbit coupling the valence top is at Γ, so the holes' masses may differ from these."]}, "run_times": {"this_property": ["r²SCAN+rVV10 single point with band energies, 2 runs (6 atoms, 48 k-points): 38 s (bands at 33 k-points) and 47 s (bands at 72 k-points) on 4 vCPUs (Intel Xeon).", "r²SCAN+rVV10 single point with band energies, 4 runs (6 atoms, 48 k-points): from 15 s to 55 s (both of those: bands at 320 k-points) on 16 vCPUs, summing to 2.0 min.", "BoltzTraP2, band interpolation and Boltzmann transport (6 atoms, 5 bands, 601 irreducible k-points): 34 s on 4 vCPUs (AMD EPYC).", "Together these used 40 vCPU-minutes."]}}